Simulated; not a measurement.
{"formula": "DyAgSe2", "space_group": "P2_12_12_1", "property": "band gap", "method": {"name": "HSE06, without phonons or spin–orbit coupling", "program": "our DFT code", "known_error": "In our tests on 80 compounds of Cu or Ag, HSE06 missed the measured gap by 0.35 eV on average, and was usually too narrow."}, "notes": ["Real 4f levels can lie within the gap, and absorb light below it.", "The remaining notes are on the crystal's structure and ground state.", "A real form can lie above another if it is made at high pressure or temperature. DFT can also misrank two forms, as r²SCAN puts rutile above anatase, and hcp Co above bcc.", "Dy is calculated as trivalent, with its 4f electrons held in the core, so their moment and levels are left out. Its PAW file is pslibrary's, regenerated with an added f projector that was set by agreement with VASP."], "structure": {"cell": {"a": 4.233, "b": 6.807, "c": 13.758}, "sites": [["Ag", "4a", 0.0056, 0.2061, 0.3739], ["Dy", "4a", 0.2268, 0.7058, 0.3724], ["Se", "4a", 0.2276, 0.5893, 0.7261], ["Se", "4a", 0.2328, 0.9906, 0.526]], "relaxed_in": "r²SCAN", "starting_structure": "a calculated one from the Materials Project"}, "values": {"band_gap_eV": 2.01, "gap_type": "direct", "valence_top_at": "Γ", "conduction_bottom_at": "Γ", "least_direct_gap_eV": 2.01}, "ground_state": {"method": "r²SCAN", "program": "our DFT code", "energy_above_hull_meV_per_atom": 10, "band_gap_eV": 1.57, "magnetic_order_without_4f_moments": "none"}, "notes_on_the_results": {"notes": ["The remaining notes are on the crystal's structure and ground state.", "The crystal lies 10 meV per atom above another structure of this formula, one built by analogy with a form of DyAgTe₂, in space group P-42_1m."]}, "run_times": {"this_property": ["Our DFT code, HSE06 single point with band energies (16 atoms, 24 k-points, bands at 5 k-points): 4.5 min on 16 vCPUs (AMD EPYC)."]}}